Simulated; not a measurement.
{"material": "amorphous Si₈₉Al₆B₅ oxynitride with 74% N", "family": "silicate glasses and oxynitrides", "design": {"base": "Si", "second": "B", "second_percent": 5, "third": "Al", "third_percent": 6, "fourth": null, "fourth_percent": 0, "nitrogen": 74}, "nominal_atomic_percent": {"Al": 2.48, "B": 2.07, "N": 43.42, "O": 15.25, "Si": 36.78}, "method": "One cell of this glass, which learned potentials quenched from the melt and DFT then relaxed. One cell's values scatter about the glass's. Springs kept the hot anions from pairing. So fast a quench leaves more disorder than a real glass has, and the composition may really crystallise or unmix. VASP then calculated the cells in r²SCAN+rVV10 at one k-point, without spin. A cell counts as relaxed if no force is over 0.15 eV/Å. A learned potential proposes how the ions follow a strain or a field, and directions in which it slides are pinned. That can leave one cell's modulus a fifth too high. The moduli are Voigt's averages, an upper bound. Neighbours are counted within 1.32 times the cation's usual distance to its three nearest anions, and their means are over the cations. The mean bond length averages each kind of bond's median. The formation energy is from the elements' crystals and molecules, whose runs had their own cutoff and k-meshes, with no correction. The electrons' responses are plain r²SCAN's. The spectrum is of independent electrons on a finer mesh, with the empty bands raised by HSE06's shift. Tauc's line is fitted where α is 30,000 to 200,000 per cm, and no gap is given where it ends well below the cells' lowest transitions. The index is at 633 nm, from ε∞ in a finite field, with that spectrum's dispersion.", "check_against_measurements": {"summary": "Against measurements on dense films and bulk glasses of oxides and oxynitrides, this method's mean error, and its root-mean-square error in a change, were: density 1% low and 5% (45 cases); Young's modulus 18% low and 21% (29 cases); index 1% high and 3% (34 cases); dielectric constant κ 3% low and 37% (76 cases); Tauc gap 13% low and 23% (31 cases, and 1 with no value). Over amorphous materials of all sorts, they were 1% high and 2% for 50 bond lengths, and 1% high and 13% for 53 coordination numbers. No formation energy or thermal conductivity was compared.", "properties": {"density": {"bar": "met", "least_change_taken_as_resolved": "12%"}, "Young's modulus": {"bar": "missed, with an error in a change of 21% (23% among films), against a bar of 11% and 64% for predicting no change", "least_change_taken_as_resolved": "26%"}, "refractive index": {"bar": "missed, with an error in a change of 4.1% among films, against a bar of 3.5% and 19% for predicting no change", "least_change_taken_as_resolved": "7%"}, "dielectric constant κ": {"bar": "missed, with an error in a change of 37% (45% among films), against a bar of 15% and 90% for predicting no change", "least_change_taken_as_resolved": "45%"}, "Tauc gap": {"bar": "missed, with an error in a change of 23%, against a bar of 9% and 39% for predicting no change", "least_change_taken_as_resolved": "26%"}, "mean bond length": {"bar": "missed, with an error in a change of 2.7% among films, against a bar of 2% and 22% for predicting no change", "least_change_taken_as_resolved": "4%"}, "mean coordination number": {"bar": "missed, with an error in a change of 13% (15% among films), against a bar of 10% and 69% for predicting no change", "least_change_taken_as_resolved": "17%"}}}, "atoms_in_the_cell": {"Al": 3, "B": 2, "N": 43, "O": 15, "Si": 36}, "density_g_per_cm3": 2.905, "youngs_modulus_gpa": 205.239, "mean_coordination": 3.951, "mean_bond_length_angstrom": 1.72, "formation_energy_ev_per_atom": -1.486, "static_dielectric_constant": 7.396, "refractive_index": 1.91, "tauc_gap_ev": 4.575, "bulk_modulus_gpa": 133.779, "shear_modulus_gpa": 82.472, "electronic_dielectric_constant": 3.559, "hse06_gap_between_levels_at_gamma_ev": 4.075, "failures": [], "structure_from_the_learned_potential": {"cubic_cell_side_angstrom": 10.383, "positions_angstrom": {"Al": [[7.778, 0.154, 9.287], [6.713, 5.158, 9.824], [6.908, 7.897, 8.361]], "B": [[5.848, 0.87, 5.005], [6.934, 2.234, 0.584]], "N": [[8.819, 8.916, 4.411], [4.71, 9.393, 0.543], [3.39, 0.858, 2.048], [2.833, 9.724, 8.774], [0.708, 0.571, 2.283], [5.756, 8.427, 5.544], [1.635, 1.12, 7.622], [6.192, 3.681, 4.541], [3.108, 9.305, 6.08], [7.359, 3.241, 9.757], [3.54, 7.198, 9.878], [1.593, 1.968, 4.478], [8.872, 4.845, 4.933], [4.831, 4.684, 9.693], [9.699, 1.254, 6.372], [1.263, 8.912, 4.004], [3.639, 2.148, 9.735], [10.208, 2.957, 8.777], [7.343, 6.112, 8.346], [5.23, 3.332, 7.528], [7.752, 3.05, 6.615], [0.484, 8.944, 6.782], [7.103, 1.084, 7.92], [1.948, 2.851, 1.67], [9.52, 2.579, 1.083], [10.239, 6.776, 4.985], [3.227, 5.779, 1.481], [9.67, 7.636, 9.145], [2.224, 8.676, 1.442], [10.228, 5.43, 7.579], [4.345, 3.381, 2.181], [6.812, 0.875, 0.35], [8.991, 2.494, 4.082], [8.095, 8.706, 7.126], [6.922, 8.717, 2.187], [0.775, 3.75, 6.022], [6.094, 6.281, 0.822], [9.09, 5.349, 10.236], [7.029, 2.751, 2.006], [7.195, 8.893, 9.808], [2.099, 4.721, 3.791], [9.763, 8.452, 1.71], [9.582, 0.052, 8.827]], "O": [[5.13, 5.645, 5.969], [5.106, 8.717, 8.065], [3.932, 9.167, 3.397], [3.462, 7.115, 4.789], [5.576, 6.596, 3.411], [7.471, 6.867, 5.179], [1.272, 1.061, 10.19], [8.477, 0.424, 2.444], [0.897, 6.522, 0.629], [2.433, 4.067, 8.236], [5.05, 0.571, 6.084], [5.373, 1.362, 3.835], [8.142, 6.383, 2.714], [3.645, 3.392, 5.58], [7.213, 0.669, 5.186]], "Si": [[6.415, 9.579, 0.72], [10.368, 2.216, 5.124], [3.989, 3.617, 8.75], [9.828, 7.168, 0.401], [10.338, 1.33, 8.01], [4.763, 9.404, 6.501], [8.536, 2.04, 2.477], [0.028, 8.465, 5.13], [4.491, 5.949, 0.325], [3.646, 9.585, 1.85], [10.196, 5.301, 5.868], [0.634, 1.804, 1.057], [6.638, 6.98, 2.242], [2.384, 7.096, 0.782], [9.584, 8.937, 7.996], [0.842, 9.207, 2.298], [7.519, 8.453, 5.565], [0.835, 4.021, 7.83], [7.847, 3.562, 5.01], [5.698, 2.835, 3.103], [2.882, 8.596, 4.517], [2.485, 0.984, 9.124], [7.976, 1.317, 6.498], [2.885, 4.415, 2.411], [5.09, 6.901, 4.924], [1.954, 9.794, 7.215], [4.054, 8.745, 9.436], [6.783, 2.753, 8.026], [8.69, 6.352, 4.252], [9.016, 6.1, 8.634], [8.476, 9.217, 2.705], [9.134, 3.601, 10.093], [3.555, 2.273, 1.095], [5.099, 4.024, 5.92], [2.188, 3.579, 4.936], [2.014, 1.451, 2.937]]}}, "structure_relaxed_by_dft": {"cubic_cell_side_angstrom": 10.379, "positions_angstrom": {"Al": [[7.765, 0.157, 9.278], [6.703, 5.149, 9.812], [6.908, 7.892, 8.359]], "B": [[5.833, 0.868, 5.008], [6.93, 2.233, 0.588]], "N": [[8.816, 8.919, 4.41], [4.707, 9.381, 0.536], [3.396, 0.855, 2.041], [2.834, 9.72, 8.767], [0.708, 0.577, 2.278], [5.752, 8.426, 5.536], [1.631, 1.122, 7.62], [6.194, 3.681, 4.543], [3.102, 9.291, 6.078], [7.359, 3.254, 9.749], [3.536, 7.188, 9.882], [1.6, 1.952, 4.484], [8.886, 4.841, 4.9], [4.829, 4.675, 9.696], [9.693, 1.251, 6.378], [1.265, 8.914, 4.001], [3.644, 2.147, 9.728], [10.2, 2.961, 8.776], [7.34, 6.105, 8.343], [5.236, 3.338, 7.526], [7.758, 3.062, 6.608], [0.479, 8.95, 6.782], [7.106, 1.096, 7.916], [1.948, 2.853, 1.674], [9.513, 2.58, 1.079], [10.232, 6.784, 4.989], [3.225, 5.77, 1.491], [9.663, 7.637, 9.149], [2.222, 8.679, 1.441], [10.221, 5.427, 7.564], [4.341, 3.38, 2.188], [6.799, 0.881, 0.345], [8.993, 2.479, 4.085], [8.092, 8.696, 7.125], [6.909, 8.714, 2.187], [0.774, 3.737, 6.025], [6.096, 6.27, 0.814], [9.112, 5.352, 10.234], [7.026, 2.749, 2.009], [7.185, 8.896, 9.801], [2.087, 4.714, 3.806], [9.756, 8.45, 1.715], [9.569, 0.056, 8.835]], "O": [[5.135, 5.646, 5.968], [5.106, 8.704, 8.061], [3.936, 9.156, 3.392], [3.461, 7.102, 4.784], [5.573, 6.588, 3.403], [7.469, 6.868, 5.158], [1.273, 1.072, 10.181], [8.471, 0.424, 2.438], [0.904, 6.522, 0.645], [2.431, 4.071, 8.234], [5.044, 0.566, 6.098], [5.356, 1.368, 3.84], [8.143, 6.39, 2.7], [3.647, 3.395, 5.583], [7.2, 0.663, 5.185]], "Si": [[6.409, 9.58, 0.719], [10.37, 2.193, 5.122], [3.988, 3.614, 8.744], [9.831, 7.167, 0.411], [10.329, 1.332, 8.015], [4.755, 9.393, 6.502], [8.539, 2.039, 2.479], [0.03, 8.472, 5.13], [4.486, 5.937, 0.332], [3.647, 9.582, 1.847], [10.201, 5.298, 5.85], [0.63, 1.811, 1.054], [6.632, 6.979, 2.234], [2.388, 7.093, 0.798], [9.579, 8.939, 7.997], [0.84, 9.211, 2.299], [7.517, 8.452, 5.563], [0.831, 4.022, 7.828], [7.853, 3.566, 5.003], [5.696, 2.838, 3.108], [2.882, 8.586, 4.511], [2.487, 0.985, 9.118], [7.974, 1.32, 6.487], [2.871, 4.406, 2.423], [5.094, 6.897, 4.917], [1.951, 9.795, 7.21], [4.048, 8.734, 9.434], [6.793, 2.766, 8.021], [8.698, 6.354, 4.239], [9.015, 6.099, 8.632], [8.465, 9.214, 2.704], [9.132, 3.606, 10.089], [3.559, 2.273, 1.095], [5.106, 4.024, 5.921], [2.189, 3.561, 4.943], [2.022, 1.441, 2.936]]}}, "run_times": ["melt and quench on the learned potential PET-MAD-S 1.6 (with VASP's single points, to correct its pressure), 6 runs (97 to 99 atoms): 6,144 to 6,675 s each on 4 vCPUs (AMD EPYC).", "r²SCAN+rVV10 relaxation in VASP, 6 runs (97 to 99 atoms): 199 to 785 s each on 16 vCPUs (AMD EPYC, Intel Xeon).", "r²SCAN response to a field in VASP, 4 runs (97 to 99 atoms): 735 to 1,102 s each on 16 vCPUs (AMD EPYC, Intel Xeon).", "r²SCAN+rVV10 force constants in VASP, 4 runs (97 to 99 atoms): 330 to 547 s each on 16 vCPUs (AMD EPYC, Intel Xeon).", "r²SCAN+rVV10 elastic constants in VASP, 6 runs (97 to 99 atoms): 650 to 1,197 s each on 16 vCPUs (AMD EPYC).", "HSE06 levels in VASP, 4 runs (97 to 99 atoms): 119 to 263 s each on 16 vCPUs (AMD EPYC, Intel Xeon).", "r²SCAN optical spectrum in VASP, 4 runs (97 to 99 atoms): 461 to 700 s each on 16 vCPUs (AMD EPYC)."]}